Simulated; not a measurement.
{"formula": "KRhUSe3", "space_group": "Cmcm", "property": "magnetic ground state among collinear orders", "method": {"name": "r²SCAN+rVV10", "program": "dft", "known_error": "On compounds of Ce, Yb and the actinides in our tests, it told rightly whether a magnet has a net moment or is an antiferromagnet in 29 of 41, and gave moments to 30 of 43 that have no magnetic order. Its competing phases and elements may have used any of our builds. Put on one zero, their energies agreed within 0.13 meV per atom in nine of ten, but about one magnetic run in fifty ended in another state."}, "notes": ["The moments are spins alone, and a site's is that within a sphere whose radius is about 0.4 of its atom's shortest bond.", "A label such as Se1 counts that element's sites, in the structure's order.", "The values with spin–orbit coupling rest on a further run, with no atom moved and the spins started along c. All the others leave it out. A small change in an actinide's spin doesn't show that the coupling matters little.", "A partly filled 5f shell has several states in r²SCAN, and a calculation can end in one that is up to 0.1 eV per atom above the lowest, with another gap and another ranking of the magnetic orders.", "The moments on uranium are the spins alone, without the orbital moment, which opposes the spin and is usually as large or larger. The real moments on uranium, and their order, may be quite different, or they may vanish.", "r²SCAN puts the filled 5f levels of uranium too high and the empty ones too low, which can close a gap.", "r²SCAN+rVV10 can give a metal moments that are too large, or that the real one lacks, and can choose the wrong order."], "caution": "Some of these results are doubtful; see the notes after them.", "values": {"magnetic_order": "antiferromagnetic", "kind_of_order_is_decided_in_this_method": false, "net_moment_μB_per_formula_unit": 0.0, "site_moments_μB": {"Rh": [0.36, -0.36], "U": [1.63, -1.63], "Se1": [0.06, -0.06], "Se2": [0.09, -0.09]}, "with_spin_orbit": {"sizes_of_spin_moments_μB": {"Rh": 0.27, "U": 1.42}}, "without_it_on_the_same_k_points": {"sizes_of_spin_moments_μB": {"Rh": 0.25, "U": 1.63}}, "list_of_orders": [{"order": "the ground state's order (spins opposed in all of the Rh–U pairs at 3.25 Å, none of the U–U pairs at 3.81 Å, none at 5.19 Å and none of the Rh–U pairs at 7.60 Å)", "energy_meV_per_magnetic_atom": -1.2}, {"order": "parallel spins on U with Rh opposed", "energy_meV_per_magnetic_atom": 0}, {"order": "spins opposed in all of the Rh–U pairs at 3.25 Å, none of the U–U pairs at 3.81 Å, half at 5.19 Å and all of the Rh–U pairs at 7.60 Å (0.4 μB on only half of the Rh)", "energy_meV_per_magnetic_atom": 8.3}]}, "structure": {"cell": {"a": 3.805, "b": 15.138, "c": 10.378}, "sites": [["K", "4c", 0, 0.2517, 0.25], ["Rh", "4c", 0, 0.5283, 0.25], ["U", "4a", 0, 0, 0], ["Se", "4c", 0, 0.9275, 0.25], ["Se", "8f", 0, 0.3676, 0.5593]], "relaxed_in": "r²SCAN+rVV10", "starting_structure": "a calculated one from the Open Quantum Materials Database"}, "ground_state": {"method": "r²SCAN+rVV10", "program": "dft", "energy_above_hull_meV_per_atom": 56}, "notes_on_the_results": {"notes": ["By their coarse meshes of k-points, the list's energies can be several meV off.", "The magnetic order is undecided, since the lowest states are too close to rank with confidence. One of them has a net moment of 1.1 μB per formula unit, and the values are for another. Spins are parallel out to 7.61 Å, and opposed in all of the U–U pairs at 7.80 Å and in none at 9.21 Å. The spins form alternating (010) layers, 7.6 Å apart.", "This is the lowest state found from 12 collinear starts. The list's distances and energies, per U, are from rougher runs with fewer k-points, on the structure relaxed from parallel spins. With the full k-points, and relaxed only where that promised a gain, this state lies 1.1 meV per U below the state that parallel spins led to. Relaxing this order promised next to no gain, so its structure is the one to which the parallel start relaxed. The list leaves out further states, from +8.5 up."]}}